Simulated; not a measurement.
{"formula": "La3RhGa3Ge2", "space_group": "P-62m", "property": "relaxed structure and formation energy", "method": {"name": "r²SCAN", "program": "dft", "known_error": "On alloys and other crystals with few anions or none in our tests, it missed measured formation enthalpies by 0.05 eV per atom and volumes by 1.5% on average. Its competing phases and elements may have used any of our builds. Put on one zero, their energies agreed within 0.13 meV per atom in nine of ten, but about one magnetic run in fifty ended in another state."}, "notes": ["A learned potential took the relaxation's first steps, and DFT finished it. No distortion of lower symmetry was looked for, except any that an order of spins or orbitals brings, so the crystal may be unstable against one.", "The hull is built from a list of measured and predicted phases of these elements, in the same method. Most of those were relaxed by a learned potential and then loosely by DFT, which in a few left the potential's cell as it was.", "In our tests the cohesive energies of 22 transition metals missed by 0.4 eV per atom on average, and a compound carries its elements' errors in proportion.", "The states at the Fermi level are averaged over about 0.1 eV.", "The formation energy is relative to double hcp La, fcc Rh, α-Ga and diamond Ge.", "Our list of phases has no other structure of this formula, so none was compared."], "structure": {"cell": {"a": 7.305, "c": 4.381}, "sites": [["La", "3f", 0.4046, 0, 0], ["Rh", "1a", 0, 0, 0], ["Ga", "3g", 0.7801, 0, 0.5], ["Ge", "2d", "1/3", "2/3", 0.5]], "relaxed_in": "r²SCAN", "before_relaxation": {"source": "a calculated one from the Alexandria database", "space_group": "P-62m", "cell": {"a": 7.324, "c": 4.39}, "sites": [["La", "3f", 0.4046, 0, 0], ["Rh", "1a", 0, 0, 0], ["Ga", "3g", 0.7763, 0, 0.5], ["Ge", "2d", "1/3", "2/3", 0.5]]}}, "values": {"formation_energy_eV_per_atom": -0.84, "energy_above_hull_meV_per_atom": 59, "cohesive_energy_eV_per_atom": 4.56, "band_gap_eV": 0.0, "states_at_fermi_level_per_eV_per_atom": 0.41, "unenhanced_sommerfeld_coefficient_mJ_per_K2_per_mol_of_atoms": 0.97, "density_g_per_cm3": 7.17, "volume_Å3_per_atom": 22.5, "magnetic_order": "none", "dimensions_of_bonding": 3, "is_polar": false, "nearest_neighbours_Å": {"Rh–Ga": 2.72, "Ga–Ge": 2.94, "La–Rh": 2.96}, "neighbours": {"La": "1 Rh at 2.96 Å, 4 Ge at 3.12 Å, 6 Ga (4 at 3.37 and 2 at 3.51 Å) and 4 La at 3.85 Å", "Rh": "6 Ga at 2.72 Å and 3 La at 2.96 Å", "Ga": "2 Rh at 2.72 Å, 2 Ga at 2.78 Å, 2 Ge at 2.94 Å and 6 La (4 at 3.37 and 2 at 3.51 Å)", "Ge": "3 Ga at 2.94 Å and 6 La at 3.12 Å"}, "lowest_mixture_of_other_formulas": [{"formula": "La2Ga3Ge", "space_group": "Pmm2", "share_of_atoms": 0.559, "formation_energy_eV_per_atom": -0.85, "structure_is_from": "Alexandria"}, {"formula": "LaRh2GaGe", "space_group": "I4mm", "share_of_atoms": 0.269, "formation_energy_eV_per_atom": -0.95, "structure_is_from": "OQMD"}, {"formula": "La4Ge3", "space_group": "I-43d", "share_of_atoms": 0.15, "formation_energy_eV_per_atom": -0.974, "structure_is_by_analogy": true}, {"formula": "La2RhGe3", "space_group": "P6/mmm", "share_of_atoms": 0.021, "formation_energy_eV_per_atom": -0.969, "structure_is_by_analogy": true}], "energy_above_that_mixture_meV_per_atom": 59}, "notes_on_the_results": {"notes": ["No lower state came from starting with parallel or opposed spins."]}, "run_times": {"relaxation_and_ground_state": ["The learned potential PET-MAD, first guess at the structure, which DFT may not use (9 atoms): 11 s on 4 vCPUs (AMD EPYC).", "r²SCAN single point, 8 runs: from 13 s (9 atoms, 200 k-points, light settings) to 34 s (18 atoms, 100 k-points, spin-polarised, light settings) on 4 vCPUs (AMD EPYC), summing to 2.8 min.", "r²SCAN single point, 2 runs (18 atoms, 144 k-points, spin-polarised, light settings): 18 to 36 s each on 16 vCPUs (AMD EPYC).", "r²SCAN relaxation (9 atoms, 225 k-points, 6 steps): 20 s on 4 vCPUs (AMD EPYC).", "r²SCAN single point with band energies (9 atoms, 324 k-points, bands at 116 k-points): 14 s on 16 vCPUs (AMD EPYC).", "Together these used 31 vCPU-minutes."]}}